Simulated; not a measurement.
{"series": "Adatoms on W(110) with Zn in a quarter of its top layer", "what_changes": "the adatom", "about": "These values are gathered from the members' own records, and the series may have further members that aren't given here. A pair of members is compared in the methods that have both. The methods disagree on it if two put it in opposite orders, each by more than any stated margin, and it's otherwise too close to tell if one is within that margin. Signs are counted likewise. A percentage is null where the mean size is within the margin. Agreement between methods doesn't show that they're right.", "quantities": [{"quantity": "barrier for hopping, in the easiest direction, in eV", "methods_and_checks": ["Plane-wave PAW in the DFT code. Sites and paths were searched on a learned potential that was corrected to each member's first method, and were converged in every semilocal one, while any hybrid's values are single points. A barrier for hopping is the highest saddle on the lowest route that was found from the adatom's lowest site to a copy of it, less that site's energy. On flat faces, mostly of metals, r²SCAN+rVV10's barriers have a median error of 26% against 87 measurements, which misses our mark of 20%. No strained, capped, alloyed or partly covered metal was among them."], "members": [{"member": "Cu", "r²SCAN+rVV10": 0.466, "PBEsol": 0.5, "RPBE": 0.48}, {"member": "Mo", "r²SCAN+rVV10": 1.589, "PBEsol": 1.636, "RPBE": 1.689}, {"member": "Ru", "r²SCAN+rVV10": 1.497, "PBEsol": 1.491, "RPBE": 1.507}, {"member": "W", "r²SCAN+rVV10": 1.851, "PBEsol": 1.854, "RPBE": 1.911}], "agreement": {"margin": 0.02, "all methods": {"on_each_member's_sign": {"agree": 4, "disagree": 0}, "on_each_pair's_order": {"agree": 6, "disagree": 0}}, "PBEsol against r²SCAN+rVV10": {"on_each_member's_sign": {"agree": 4, "disagree": 0}, "on_each_pair's_order": {"agree": 6, "disagree": 0}, "mean_difference": 0.0195, "mean_absolute_difference_as_percent_of_the_mean_size": 1.7, "mean_absolute_difference_in_changes_between_members_as_percent_of_their_mean_size": 4.5}, "RPBE against r²SCAN+rVV10": {"on_each_member's_sign": {"agree": 4, "disagree": 0}, "on_each_pair's_order": {"agree": 6, "disagree": 0}, "mean_difference": 0.046, "mean_absolute_difference_as_percent_of_the_mean_size": 3.4, "mean_absolute_difference_in_changes_between_members_as_percent_of_their_mean_size": 7.4}}}, {"quantity": "adsorption energy, in eV", "methods_and_checks": ["Plane-wave PAW in the DFT code. Sites and paths were searched on a learned potential that was corrected to each member's first method, and were converged in every semilocal one, while any hybrid's values are single points. An adsorption energy is from the clean slab and the free atom, and is negative where the atom binds. Against 26 measured adsorption energies of metal atoms, nearly all on metals, r²SCAN+rVV10's median error is 26% (0.53 eV; always guessing the measured median gives 15%), and it binds too strongly in 21. That misses our mark of 10%."], "members": [{"member": "Cu", "r²SCAN+rVV10": -3.865, "PBEsol": -3.852, "RPBE": -3.043}, {"member": "Mo", "r²SCAN+rVV10": -5.139, "PBEsol": -6.181, "RPBE": -4.992}, {"member": "Ru", "r²SCAN+rVV10": -6.503, "PBEsol": -7.454, "RPBE": -6.056}, {"member": "W", "r²SCAN+rVV10": -6.81, "PBEsol": -7.623, "RPBE": -6.393}], "agreement": {"margin": 0.02, "all methods": {"on_each_member's_sign": {"agree": 4, "disagree": 0}, "on_each_pair's_order": {"agree": 6, "disagree": 0}}, "PBEsol against r²SCAN+rVV10": {"on_each_member's_sign": {"agree": 4, "disagree": 0}, "on_each_pair's_order": {"agree": 6, "disagree": 0}, "mean_difference": -0.698, "mean_absolute_difference_as_percent_of_the_mean_size": 12.6, "mean_absolute_difference_in_changes_between_members_as_percent_of_their_mean_size": 32.4}, "RPBE against r²SCAN+rVV10": {"on_each_member's_sign": {"agree": 4, "disagree": 0}, "on_each_pair's_order": {"agree": 6, "disagree": 0}, "mean_difference": 0.458, "mean_absolute_difference_as_percent_of_the_mean_size": 8.2, "mean_absolute_difference_in_changes_between_members_as_percent_of_their_mean_size": 20.1}}}]}